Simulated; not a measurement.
{"formula": "EuSb2F12", "space_group": "C2", "property": "plasma frequency and Fermi velocity", "method": {"name": "r²SCAN+rVV10", "program": "The DFT code and BoltzTraP2 26.3.1", "known_error": "In our tests on 28 metals, its plasma frequencies missed the measured ones by 13% in the median and were mostly too high, most of all in the magnets Fe and FeSn, at 1.7 and 2.6 times the measured."}, "notes": ["BoltzTraP2 interpolated the bands from 1460 irreducible k-points. The sums over the Fermi surface are at 300 K, without spin–orbit coupling. The plasma frequency is Drude's, unscreened. All electrons are taken to have one mean free path λ, which isn't calculated. Correlations that make electrons heavier are left out.", "These are the figures of the magnetic order that is given, and can change much with that order.", "The remaining notes are on the crystal's structure and ground state.", "r²SCAN can make the volume of a compound of divalent Eu 5% too small.", "Going by its formulas, the lowest mixture of competing phases holds more trivalent Eu than the crystal does. r²SCAN binds that ion too weakly, and so puts the crystal too low against that mixture, by up to about 40 meV per atom."], "caution": "Some of these results are doubtful; see the notes after them.", "structure": {"cell": {"a": 5.224, "b": 8.94, "c": 9.694, "beta": 100.84}, "sites": [["Eu", "2a", 0, 0, 0], ["Sb", "4c", 0.0976, 0.6649, 0.2823], ["F", "4c", 0.0753, 0.5161, 0.8525], ["F", "4c", 0.1094, 0.8031, 0.8515], ["F", "4c", 0.1657, 0.1781, 0.8524], ["F", "4c", 0.183, 0.6545, 0.6241], ["F", "4c", 0.2, 0.0117, 0.6247], ["F", "4c", 0.2295, 0.3262, 0.6215]], "relaxed_in": "r²SCAN+rVV10", "starting_structure": "a guess, made by putting other elements into another crystal's structure, and relaxing or resizing it with learned potentials"}, "values": {"plasma_frequency_eV": 0.55, "rms_fermi_velocity_1e5_m_per_s": 1.05, "resistivity_times_mean_free_path_1e-16_ohm_m2": 317, "lowest_plasma_frequency_eV": 0.54, "highest_plasma_frequency_eV": 0.57, "resistivity_times_mean_free_path_along_best_axis_1e-16_ohm_m2": 311, "resistivity_times_mean_free_path_along_worst_axis_1e-16_ohm_m2": 326, "spin_polarisation_of_current_percent": -6}, "ground_state": {"method": "r²SCAN+rVV10", "program": "dft", "energy_above_hull_meV_per_atom": 51, "magnetic_order": "ferromagnetic", "kind_of_order_is_decided_in_this_method": false}, "notes_on_the_results": {"notes": ["The plasma frequency is 0.57 eV at 2° from the normal to the ab plane and 0.54 across that direction, with a root mean square of 0.55.", "The resistivity times λ is 311 × 10⁻¹⁶ Ω m² at 5° from the normal to the bc plane, 314 along b and 326 at 5° from c, with a harmonic mean of 317.", "The mean plasma frequency is 0.38 eV for the majority spin and 0.40 eV for the minority spin, which add in squares. In these sums the two spins have 0.14 and 0.02 states per eV and atom, with root-mean-square velocities of 0.76 and 2.38 × 10⁵ m/s. With one relaxation time, the current's spin polarisation is 6%, in favour of the minority spin.", "r²SCAN+rVV10 puts europium's filled 4f states too high, so the real crystal may be a semiconductor, with no Fermi surface.", "In this method it has few carriers, whose number rests on a slight overlap of the bands, so these figures are only rough.", "The remaining notes are on the crystal's structure and ground state.", "The crystal's relaxation moved far from the starting structure.", "The crystal's relaxation began in space group P1 with 15 atoms in the primitive cell, and ended within 0.03 Å of the higher symmetry of space group C2.", "The magnetic order is undecided, since the lowest states are too close to rank with confidence.", "r²SCAN puts europium's filled 4f states too high, which often closes a gap, and then makes its magnetic order unreliable. In that functional the crystal's electrons nearly fill whole bands, so the real one may well be a semiconductor.", "Spin–orbit coupling takes the ground state's density of states at the Fermi level from 0.18 to 0.00 per eV per atom.", "r²SCAN+rVV10 can choose the wrong magnetic order in a metal."]}, "run_times": {"this_property": ["r²SCAN+rVV10 single point with band energies, 5 runs (15 atoms, 480 k-points, spin-polarised): from 95 s (bands at 320 k-points) to 3.9 min (bands at 1,460 k-points) on 16 vCPUs, summing to 14 min.", "BoltzTraP2, band interpolation and Boltzmann transport, 3 runs (15 atoms, 11 bands): from 3 s (547 irreducible k-points) to 10 s (1,460 irreducible k-points) on 4 vCPUs (Intel Xeon), summing to 17 s.", "Together these used 3.8 vCPU-hours."]}}